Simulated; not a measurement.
{"formula": "K3TaF8", "space_group": "P6_3mc", "property": "second-order optical susceptibility", "method": {"name": "r²SCAN perturbation theory to third order, for the electrons at low frequency with the ions held", "program": "The DFT code, with our own scripts for the figures over directions", "known_error": "In our tests on 17 crystals with gaps over 1.5 eV in r²SCAN, a main entry was typically 15% from the one measured with infrared light and at worst 3 times it, in NaNO₂, and small entries were far rougher."}, "notes": ["The response has local fields but no excitons, and keeps r²SCAN's own gap, which is about 4.4 eV on its k-mesh, though a mesh can miss the band edges.", "d is half of χ⁽²⁾, in Voigt's notation with x along a and z along c. Symmetry, and Kleinman's at low frequency, gives the entries that aren't listed, and all change sign in the inverted crystal.", "A powder's d is Kurtz and Perry's root mean square over orientations, which ignores phase matching. The largest d is a size, without its sign.", "Miller's ratio is the powder's d over the cube of the mean linear susceptibility.", "The values leave out spin–orbit coupling.", "The remaining notes are on the crystal's structure and ground state.", "The gap of a halide in r²SCAN is typically 25 to 35% too narrow, by our tests."], "values": {"powder_d_pm_per_V": 0.1, "largest_d_with_pump_and_harmonic_polarised_alike_pm_per_V": 0.23, "light_polarised_for_that_d": "along c", "d_pm_per_V": {"d33": 0.23, "d31": -0.07}, "refractive_indices_for_light_polarised": {"across c": 1.459, "along c": 1.464}, "miller_ratio_pm_per_V": 0.07}, "structure": {"cell": {"a": 8.227, "c": 6.242}, "sites": [["K", "6c", 0.1542, 0.8458, 0], ["Ta", "2b", "1/3", "2/3", 0.4953], ["F", "2a", 0, 0, 0.258], ["F", "2b", "1/3", "2/3", 0.8099], ["F", "6c", 0.2008, 0.7992, 0.5733], ["F", "6c", 0.438, 0.562, 0.2889]], "relaxed_in": "r²SCAN", "starting_structure": "a measured one from the Crystallography Open Database"}, "ground_state": {"method": "r²SCAN", "program": "dft", "energy_above_hull_meV_per_atom": 0, "magnetic_order": "none"}, "run_times": {"this_property": ["r²SCAN DFPT Raman tensors and χ⁽²⁾ with their ground state (24 atoms, 12 k-points, 36-point k-mesh for the density and further k-points of its own for the field's response): 52 s on 16 vCPUs (AMD EPYC)."]}}